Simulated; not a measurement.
{"formula": "V5W6Mo", "space_group": "Immm", "property": "electric field gradients and quadrupole couplings", "method": {"name": "r²SCAN", "program": "dft", "known_error": "In our tests on 74 crystals, 83 quadrupole couplings of various elements lay typically 10% from the measured ones, and within 25% four times in five, though small ones can be far off."}, "notes": ["The gradients are for atoms at rest. Vzz is the tensor's principal value of largest size. A coupling is the size of eQVzz/h, for the isotope's tabulated quadrupole moment Q (Stone, IAEA, INDC(NDS)-0833, 2021). A site's number counts its element's sites in the structure's order.", "Spin–orbit coupling is left out, which can move the gradients at and beside W. In our tests it moved some heavy elements' by next to nothing, and Bi's in Bi₂Se₃ by over half.", "We haven't compared a gradient at W1 with measurement, so the known error doesn't cover it."], "caution": "Some of these results are doubtful; see the notes after them.", "structure": {"cell": {"a": 4.359, "b": 6.167, "c": 13.067}, "sites": [["V", "2a", 0, 0, 0], ["V", "4i", 0, 0, 0.3323], ["V", "4j", 0.5, 0, 0.1668], ["W", "4h", 0, 0.2529, 0.5], ["W", "8l", 0, 0.2485, 0.1677], ["Mo", "2d", 0.5, 0, 0.5]], "relaxed_in": "r²SCAN", "starting_structure": "a calculated one from the Alexandria database"}, "values": {"sites": {"V1": {"Vzz_1e21_V_per_m2": 0.31, "asymmetry": 0.27, "Vzz_axis": "along b", "isotope": "51V", "quadrupole_coupling_size_MHz": 0.387, "highest_NQR_line_MHz": 0.082}, "V2": {"Vzz_1e21_V_per_m2": -0.19, "asymmetry": 0.28, "Vzz_axis": "along b", "isotope": "51V", "quadrupole_coupling_size_MHz": 0.24, "highest_NQR_line_MHz": 0.051}, "V3": {"Vzz_1e21_V_per_m2": -0.13, "asymmetry": 0.45, "Vzz_axis": "along b", "isotope": "51V", "quadrupole_coupling_size_MHz": 0.158, "highest_NQR_line_MHz": 0.033}, "W1": {"Vzz_1e21_V_per_m2": -0.71, "asymmetry": 0.02}, "W2": {"Vzz_1e21_V_per_m2": null}, "Mo": {"Vzz_1e21_V_per_m2": -0.33, "asymmetry": 0.35, "isotope": "95Mo", "quadrupole_coupling_size_MHz": 0.176, "highest_NQR_line_MHz": 0.052}}}, "ground_state": {"method": "r²SCAN", "program": "dft", "energy_above_hull_meV_per_atom": 12, "magnetic_order": "none"}, "notes_on_the_results": {"notes": ["In 10²¹ V/m², Vzz comes out as −0.55 (asymmetry 0.44) at W2. That isn't given as a value, since it changes much with the k-points.", "At V1, a coarser mesh of k-points changes the gradient by 5%.", "At V2, a coarser mesh of k-points changes the gradient by 18%.", "At V3, a coarser mesh of k-points changes the gradient by 17%.", "By Löwdin's projections, V1's d orbitals hold 3.97 electrons, and dxy + dx²−y² − (dxz + dyz)/2 − dz² is −0.03, with z along the axis of Vzz; V2's d orbitals hold 3.97 electrons, and dxy + dx²−y² − (dxz + dyz)/2 − dz² is +0.01, with z along the axis of Vzz; V3's d orbitals hold 3.97 electrons, and dxy + dx²−y² − (dxz + dyz)/2 − dz² is −0.01, with z along the axis of Vzz. These counts move charge from anions to cations, so they compare only between sites with like neighbours, and to about 0.03 electron. A positive imbalance makes Vzz more positive, but uneven p orbitals, which aren't counted, often outweigh it.", "At W1 and Mo, a coarser mesh of k-points may change the gradient by up to a quarter, or by 0.04 × 10²¹ V/m² where it is small."]}, "run_times": {"this_property": ["r²SCAN single point with electric field gradients (12 atoms, 1,125 k-points): 20 s on 16 vCPUs (AMD EPYC).", "r²SCAN single point with electric field gradients (12 atoms, 480 k-points): 30 s on 4 vCPUs (AMD EPYC).", "r²SCAN single point (12 atoms, 480 k-points): 42 s on 4 vCPUs (AMD EPYC).", "Together these used 10 vCPU-minutes."]}}